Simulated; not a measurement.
{"formula": "YPd2Zn2", "space_group": "P2_1/m", "property": "plasma frequency and Fermi velocity", "method": {"name": "r²SCAN", "program": "The DFT code and BoltzTraP2 26.3.1", "known_error": "In our tests on 28 metals, its plasma frequencies missed the measured ones by 13% in the median and were mostly too high, most of all in the magnets Fe and FeSn, at 1.7 and 2.6 times the measured."}, "notes": ["BoltzTraP2 interpolated the bands from 6720 irreducible k-points. The sums over the Fermi surface are at 300 K, without spin–orbit coupling. The plasma frequency is Drude's, unscreened. All electrons are taken to have one mean free path λ, which isn't calculated. Correlations that make electrons heavier are left out."], "structure": {"cell": {"a": 4.822, "b": 4.535, "c": 8.209, "beta": 98.92}, "sites": [["Y", "2e", 0.2156, 0.25, 0.265], ["Pd", "2e", 0.1188, 0.25, 0.9028], ["Pd", "2e", 0.7982, 0.25, 0.5105], ["Zn", "2e", 0.3288, 0.25, 0.6414], ["Zn", "2e", 0.6446, 0.25, 0.9923]], "relaxed_in": "r²SCAN", "starting_structure": "a calculated one from the Alexandria database"}, "values": {"plasma_frequency_eV": 4.62, "rms_fermi_velocity_1e5_m_per_s": 5.54, "resistivity_times_mean_free_path_1e-16_ohm_m2": 13.5, "lowest_plasma_frequency_eV": 3.72, "highest_plasma_frequency_eV": 5.22, "resistivity_times_mean_free_path_along_best_axis_1e-16_ohm_m2": 11.0, "resistivity_times_mean_free_path_along_worst_axis_1e-16_ohm_m2": 18.7}, "ground_state": {"method": "r²SCAN", "program": "dft", "energy_above_hull_meV_per_atom": 73, "magnetic_order": "none"}, "notes_on_the_results": {"notes": ["The plasma frequency is 5.22 eV at 5° from a, 4.79 along b and 3.72 at 5° from the normal to the ab plane, with a root mean square of 4.62. On their own k-mesh, these sums have 0.47 states per eV and atom at the Fermi level.", "The resistivity times λ is 11.0 × 10⁻¹⁶ Ω m² at 6° from a, 12.8 along b and 18.7 at 6° from the normal to the ab plane, with a harmonic mean of 13.5."]}, "run_times": {"this_property": ["r²SCAN single point with band energies, 14 runs (10 atoms, 280 k-points): from 14 s (bands at 126 k-points) to 42 s (bands at 1,344 k-points) on 16 vCPUs, summing to 6.4 min.", "BoltzTraP2, band interpolation and Boltzmann transport, 4 runs (10 atoms, 6 bands): from 4 s (126 irreducible k-points) to 26 s (2,384 irreducible k-points) on 4 vCPUs (Intel Xeon), summing to 41 s.", "BoltzTraP2, band interpolation and Boltzmann transport (10 atoms, 6 bands, 6,720 irreducible k-points): 1.9 min on 32 vCPUs (AMD EPYC).", "Together these used 2.8 vCPU-hours."]}}